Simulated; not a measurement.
{"formula": "NaLiPbSe2", "space_group": "C2/m", "property": "effective masses", "method": {"name": "r²SCAN+rVV10 without spin–orbit coupling or phonons, as the bare bands' conductivity masses, averaged over each edge's carriers at 300 K", "program": "The DFT code and BoltzTraP2 26.3.1", "known_error": "Without spin–orbit coupling, masses in compounds of Tl, Pb, Bi, Po or At can be far off, and in our tests on two lead chalcogenides were about four times the measured ones or more."}, "notes": ["The layers lie in the bc plane.", "A carrier's mass is the harmonic mean over directions.", "The distance to the next band is the least at one k-point, among the states within 0.1 eV of the edge.", "Spin–orbit coupling on its heavy atoms can change the masses markedly.", "Coordinates of k are in the reciprocal axes of the conventional cell.", "The remaining notes are on the crystal's structure and ground state.", "Without spin–orbit coupling, the gap in r²SCAN+rVV10 of a compound of Pb, Bi or Po can be far wider than the real one, as it is in PbTe and Bi₂Te₃.", "With spin–orbit coupling a gap in r²SCAN+rVV10 is usually too narrow, so it needn't be nearer the real one than the gap without."], "structure": {"cell": {"a": 15.11, "b": 4.216, "c": 8.007, "beta": 98.96}, "sites": [["Na", "4i", 0.2164, 0, 0.3037], ["Li", "4i", 0.1889, 0, 0.917], ["Pb", "4i", 0.4715, 0, 0.273], ["Se", "4i", 0.135, 0, 0.603], ["Se", "4i", 0.3612, 0, 0.9516]], "relaxed_in": "r²SCAN+rVV10", "starting_structure": "a calculated one from the Alexandria database"}, "values": {"electron_mass_mₑ": 0.27, "electron_masses_by_direction_mₑ": {"along b": 0.2, "at 4° from the normal to the ab plane": 0.23, "at 4° from a": 0.59}, "electron_mass_within_layers_mₑ": 0.22, "electron_density_of_states_mass_mₑ": 0.31, "effective_density_of_conduction_states_at_300_K_per_cm3": 4.3e+18, "conduction_bottom_at": "zone-boundary point k = (1, 0, 0)", "distance_to_the_next_conduction_band_eV": 0.47, "hole_mass_mₑ": 1.3, "hole_masses_by_direction_mₑ": {"along b": 0.99, "at 9° from [101]": 1.2, "at 25° from [10−1]": 2.4}, "hole_mass_within_layers_mₑ": 1.3, "hole_density_of_states_mass_mₑ": 2.6, "effective_density_of_valence_states_at_300_K_per_cm3": 1e+20, "valence_top_at": "near k = (1, 0.15, 0)", "distance_to_the_next_valence_band_eV": 0.19}, "ground_state": {"method": "r²SCAN+rVV10", "program": "dft", "energy_above_hull_meV_per_atom": 74, "magnetic_order": "none"}, "run_times": {"this_property": ["r²SCAN+rVV10 single point with band energies, 6 runs (10 atoms, 36 k-points): from 9 s (bands at 58 k-points) to 18 s (bands at 320 k-points) on 16 vCPUs (Intel Xeon), summing to 79 s.", "r²SCAN+rVV10 single point with band energies (10 atoms, 36 k-points, bands at 1 k-point): 9 s on 4 vCPUs (Intel Xeon).", "BoltzTraP2, band interpolation and Boltzmann transport (10 atoms, 3 bands, 705 irreducible k-points): 27 s on 4 vCPUs (AMD EPYC).", "Together these used 23 vCPU-minutes."]}}